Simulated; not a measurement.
{"formula": "SrY5Se6", "space_group": "C2/m", "property": "relaxed structure and formation energy", "method": {"name": "r²SCAN+rVV10", "program": "dft"}, "notes": ["A learned potential took the relaxation's first steps, and DFT finished it. No distortion of lower symmetry was looked for, except any that an order of spins or orbitals brings, so the crystal may be unstable against one.", "The hull is built from a list of measured and predicted phases of these elements, in the same method. Most of those were relaxed by a learned potential and then loosely by DFT, which in a few left the potential's cell as it was.", "In our tests the cohesive energies of 22 transition metals missed by 0.4 eV per atom on average, and a compound carries its elements' errors in proportion.", "The states at the Fermi level are averaged over about 0.1 eV.", "A label such as Y1 counts that element's sites, in the structure's order.", "The formation energy is relative to fcc Sr (ferromagnetic in r²SCAN+rVV10, unlike the real metal; the moments lower that metal by about 8 meV per Sr atom), hcp Y (ferromagnetic in r²SCAN+rVV10, unlike the real metal; the moments lower that metal by about 40 meV per Y atom) and trigonal Se.", "Our list of phases has no other structure of this formula, so none was compared."], "values": {"formation_energy_eV_per_atom": -2.076, "energy_above_hull_meV_per_atom": 23, "cohesive_energy_eV_per_atom": 5.4, "band_gap_eV": 0.0, "states_at_fermi_level_per_eV_per_atom": 0.44, "unenhanced_sommerfeld_coefficient_mJ_per_K2_per_mol_of_atoms": 1.03, "density_g_per_cm3": 5.69, "volume_Å3_per_atom": 24.45, "magnetic_order": "none", "dimensions_of_bonding": 3, "is_polar": false, "nearest_neighbours_Å": {"Y–Se": 2.85, "Sr–Se": 2.96}, "neighbours": {"Sr": "6 Se (2 at 2.96 and 4 at 2.98 Å) [SrSe₆ octahedron]", "Y1": "6 Se (2 at 2.85 and 4 at 2.90 Å) [YSe₆ octahedron, angles 87 to 93°]", "Y2": "6 Se (2 at 2.88, 2 at 2.90 and 2 at 2.91 Å) [YSe₆ octahedron]", "Y3": "6 Se (2 at 2.87, 2 at 2.88 and 2 at 2.90 Å) [YSe₆ octahedron]", "Se1": "5 Y (1 at 2.85 and 4 at 2.88 Å) and 1 Sr at 2.96 Å", "Se2": "5 Y (1 at 2.87, 3 at 2.90 and 1 at 2.91 Å) and 1 Sr at 2.98 Å"}, "shortest_distances_of_other_pairs_Å": {"Y–Y": 3.97}, "lowest_mixture_of_other_formulas": [{"formula": "YSe", "space_group": "Fm-3m", "share_of_atoms": 0.833, "formation_energy_eV_per_atom": -2.041, "structure_is_from": "the Materials Project"}, {"formula": "SrSe", "space_group": "Fm-3m", "share_of_atoms": 0.167, "formation_energy_eV_per_atom": -2.388, "structure_is_from": "the Materials Project"}], "energy_above_that_mixture_meV_per_atom": 23}, "structure": {"cell": {"a": 7.087, "b": 12.318, "c": 7.13, "beta": 109.48}, "sites": [["Sr", "2a", 0, 0, 0], ["Y", "2d", 0, 0.5, 0.5], ["Y", "4g", 0, 0.333, 0], ["Y", "4h", 0, 0.1613, 0.5], ["Se", "4i", 0.2583, 0, 0.7491], ["Se", "8j", 0.2433, 0.3289, 0.7427]], "relaxed_in": "r²SCAN+rVV10", "before_relaxation": {"source": "a calculated one from the Alexandria database", "space_group": "C2/m", "cell": {"a": 7.144, "b": 12.389, "c": 7.189, "beta": 109.4}, "sites": [["Sr", "2a", 0, 0, 0], ["Y", "2d", 0, 0.5, 0.5], ["Y", "4g", 0, 0.3329, 0], ["Y", "4h", 0, 0.1611, 0.5], ["Se", "4i", 0.2587, 0, 0.7494], ["Se", "8j", 0.243, 0.3288, 0.7423]]}}, "notes_on_the_results": {"notes": ["Through its 6 Se, Sr shares edges with 12 Y, and corners with 6 Y. Through their 6 Se, Y1 and Y3 each share edges with 2 Sr and 10 Y, and corners with 2 Sr and 4 Y (Y–Se–Y 176 to 177°). Through its 6 Se, Y2 shares edges with 3 Sr and 9 Y, and corners with 6 Y (Y–Se–Y 176 to 177°).", "No lower state came from starting with parallel spins."], "on_the_method": {"known_error": "On compounds with a large volume per atom in our tests, it missed measured formation enthalpies by 0.06 eV per atom and volumes by 1.7% on average. Its competing phases and elements may have used any of our builds. Put on one zero, their energies agreed within 0.13 meV per atom in nine of ten, but about one magnetic run in fifty ended in another state."}}, "run_times": {"relaxation_and_ground_state": ["The learned potential PET-MAD, first guess at the structure, which DFT may not use (12 atoms): 12 s on 4 vCPUs (AMD EPYC).", "r²SCAN+rVV10 single point (12 atoms, 32 k-points, spin-polarised): 42 s on 4 vCPUs (Intel Xeon).", "r²SCAN+rVV10 single point, 4 runs (12 atoms): from 8 s (5×5×5 k-mesh, light settings) to 15 s (5×5×5 k-mesh, spin-polarised, light settings) on 16 vCPUs (Intel Xeon), summing to 49 s.", "r²SCAN+rVV10 relaxation (12 atoms, 135 k-points, 4 steps): 21 s on 16 vCPUs (Intel Xeon).", "r²SCAN+rVV10 single point with band energies (12 atoms, 180 k-points, bands at 222 k-points): 21 s on 16 vCPUs (Intel Xeon).", "Together these used 28 vCPU-minutes."]}}